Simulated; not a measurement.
{"formula": "MnAgAu", "space_group": "I4mm", "property": "magnetic ground state among collinear orders", "method": {"name": "r²SCAN", "program": "dft", "known_error": "On metals of V to Ni other than oxides and halides in our tests, it told rightly whether a magnet has a net moment or is an antiferromagnet in 82 of 96, made strong magnets' net moments 14% too large on average, and gave moments to 13 of 22 that have no magnetic order. Its competing phases and elements may have used any of our builds. Put on one zero, their energies agreed within 0.13 meV per atom in nine of ten, but about one magnetic run in fifty ended in another state."}, "notes": ["The moments are spins alone, and a site's is that within a sphere whose radius is about 0.4 of its atom's shortest bond.", "The values with spin–orbit coupling rest on a further run, with no atom moved and the spins started along c. All the others leave it out.", "Moments that are too large can reverse the polarisation's sign, as they do in iron.", "In our tests r²SCAN made most magnetic metals' net moments too large, a few by over half. A weak moment can be several times too large, and even a large one may not be real.", "r²SCAN's large moments on Mn made several metals' volumes over 5% too large in our tests."], "caution": "Some of these results are doubtful; see the notes after them.", "values": {"magnetic_order": "ferromagnetic", "kind_of_order_is_decided_in_this_method": true, "net_moment_μB_per_formula_unit": 4.23, "magnetisation_T": 0.98, "site_moments_μB": {"Mn": 4.16, "Au": 0.05}, "spin_polarisation_at_fermi_level_percent": -19, "with_spin_orbit": {"sizes_of_spin_moments_μB": {"Mn": 4.15}, "net_spin_moment_μB_per_formula_unit": 4.21}, "without_it_on_the_same_k_points": {"sizes_of_spin_moments_μB": {"Mn": 4.16}, "net_spin_moment_μB_per_formula_unit": 4.22}, "list_of_orders": [{"order": "parallel spins", "energy_meV_per_magnetic_atom": 0}, {"order": "spins opposed in none of the Mn–Mn pairs at 3.37 Å and half at 5.01 Å", "energy_meV_per_magnetic_atom": 21}, {"order": "spins opposed in none of the Mn–Mn pairs at 3.37 Å and all at 5.01 Å", "energy_meV_per_magnetic_atom": 78}, {"order": "spins opposed in half of the Mn–Mn pairs at 3.37 Å and 1/4 at 5.01 Å", "energy_meV_per_magnetic_atom": 85}, {"order": "spins opposed in all of the Mn–Mn pairs at 3.37 Å and half at 5.01 Å", "energy_meV_per_magnetic_atom": 155}]}, "structure": {"cell": {"a": 3.369, "c": 8.838}, "sites": [["Mn", "2a", 0, 0, 0], ["Ag", "2a", 0, 0, 0.3325], ["Au", "2a", 0, 0, 0.6549]], "relaxed_in": "r²SCAN", "starting_structure": "a calculated one from the Alexandria database"}, "ground_state": {"method": "r²SCAN", "program": "dft", "energy_above_hull_meV_per_atom": 64}, "notes_on_the_results": {"notes": ["By their coarse meshes of k-points, the list's energies can be several meV off.", "The polarisation is averaged over about 0.1 eV, and is negative since it favours the minority spin.", "This is the lowest state found from six collinear starts. The list's distances and energies, per Mn, are from rougher runs with fewer k-points, on the structure relaxed from parallel spins. With the two compared states relaxed and with the full k-points, the best other state lies 8.9 meV per Mn higher. The best other state turns over less often than the simplest orders do, as with two layers up and two down, or unevenly, as with one spin in four. Against parallel spins, the lowest of the simplest lies at +61 meV per Mn with the full k-points. The list leaves out further states, from +134 up."]}}